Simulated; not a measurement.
{"formula": "Ag3CoBr2Cl6", "space_group": "P-1", "property": "band gap", "method": {"name": "HSE06, without phonons or spin–orbit coupling", "program": "dft", "known_error": "In our tests on 44 magnetic insulators of 3d metals, HSE06 missed the measured gap, mostly an edge of absorption, by 0.7 eV on average, and was usually too wide."}, "notes": ["The least direct gap is taken within one spin.", "HSE06 can hold up moments and open a false gap in a compound that is really a metal, as many with one d electron or a mixed valence are.", "Coordinates of k are in the reciprocal axes of the conventional cell.", "The remaining notes are on the crystal's structure and ground state.", "r²SCAN+U can choose the wrong magnetic order, or give one to a crystal that really has none.", "With a U, an order of the d orbitals can distort a crystal far more than it really does."], "caution": "The crystal's structure or ground state is in some doubt; see the notes after the results.", "structure": {"cell": {"a": 6.069, "b": 7.308, "c": 7.639, "alpha": 118.21, "beta": 95.69, "gamma": 91.26}, "sites": [["Ag", "1a", 0, 0, 0], ["Ag", "1e", 0.5, 0.5, 0], ["Ag", "1f", 0.5, 0, 0.5], ["Co", "1h", 0.5, 0.5, 0.5], ["Br", "2i", 0.2147, 0.1878, 0.8447], ["Cl", "2i", 0.2528, 0.1593, 0.3265], ["Cl", "2i", 0.267, 0.6747, 0.3691], ["Cl", "2i", 0.2999, 0.6314, 0.8002]], "relaxed_in": "r²SCAN+U (U = 2.3 eV on Co)", "starting_structure": "a calculated one from the Alexandria database"}, "values": {"band_gap_eV": 0.07, "gap_type": "indirect", "valence_top_at": "zone-boundary point k = (0.5, 0, 0)", "conduction_bottom_at": "zone-boundary point k = (0, 0.5, −0.5)", "least_direct_gap_eV": 0.25, "least_direct_gap_at": "zone-boundary point k = (0.5, 0, 0)", "sizes_of_the_largest_moments_within_atomic_spheres_μB": {"Co": 2.67, "Ag": 0.36, "Cl": 0.15}}, "ground_state": {"method": "r²SCAN+U", "program": "dft", "energy_above_hull_meV_per_atom": 51, "band_gap_eV": 0.0, "magnetic_order": "ferromagnetic", "kind_of_order_is_decided_in_this_method": false}, "notes_on_the_results": {"notes": ["Both edges belong to the majority spin.", "The remaining notes are on the crystal's structure and ground state.", "The crystal's relaxation began in space group C2/m with 12 atoms in the primitive cell, and didn't keep that symmetry.", "The magnetic order is undecided, since the lowest states are too close to rank with confidence.", "The crystal comes out as a metal with its U, which suits insulators: a U favours moments, and an order of charges or orbitals that would open a gap can be missed."]}, "run_times": {"this_property": ["HSE06 single point with band energies, 4 runs (12 atoms, 60 k-points, spin-polarised): from 87 s to 2.0 min (both of those: bands at 7 k-points) on 32 vCPUs (Intel Xeon), summing to 6.8 min.", "PBEsol+U single point, 2 runs (12 atoms, 8 k-points, spin-polarised): 15 to 25 s each on 4 vCPUs (Intel Xeon).", "PBEsol+U search for the lowest filling of the orbitals (12 atoms, 8 k-points, spin-polarised, light settings): 93 s on 4 vCPUs (Intel Xeon).", "Together these used 3.8 vCPU-hours."]}}